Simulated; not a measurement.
{"formula": "La3N2Cl3", "space_group": "Cmcm", "property": "band gap", "method": {"name": "HSE06, without phonons or spin–orbit coupling, but for the values that name the coupling", "program": "dft", "known_error": "In our tests on 150 semiconductors to which it gave 1 to 4 eV, HSE06 missed the measured gap by 0.3 eV on average, and was up to about 1 eV too narrow in ionic ones."}, "notes": ["HSE06's band edges were sought on its k-mesh, at points where the ground state's bands lie at or near their edges, and where its own levels pointed to a narrower gap. So a place that symmetry doesn't fix is usually taken from those bands, and is only rough.", "Coordinates of k are in the reciprocal axes of the conventional cell."], "caution": "The crystal's structure or ground state is in some doubt; see the notes after the results.", "structure": {"cell": {"a": 3.947, "b": 13.314, "c": 13.571}, "sites": [["La", "4c", 0, 0.2003, 0.25], ["La", "8f", 0, 0.1456, 0.5394], ["N", "8f", 0, 0.2638, 0.0881], ["Cl", "4c", 0, 0.8606, 0.25], ["Cl", "8f", 0, 0.449, 0.6202]], "relaxed_in": "r²SCAN+rVV10", "starting_structure": "a calculated one from the Alexandria database"}, "values": {"band_gap_eV": 2.25, "gap_type": "indirect", "valence_top_at": "near k = (0.51, 0, 0)", "conduction_bottom_at": "zone-boundary point k = (0, 1, 0)", "least_direct_gap_eV": 2.72, "least_direct_gap_at": "zone-boundary point k = (0, 1, 0)", "band_gap_with_spin_orbit_eV": 2.25}, "ground_state": {"method": "r²SCAN+rVV10", "program": "dft", "energy_above_hull_meV_per_atom": 39, "band_gap_eV": 1.57, "magnetic_order": "none"}, "notes_on_the_results": {"notes": ["Spin–orbit coupling doesn't change the gap in r²SCAN on this structure, and so is taken not to change HSE06's.", "The remaining notes are on the crystal's structure and ground state.", "The crystal's strongest bonds, judged by their lengths, formed layers before its relaxation, and now form a three-dimensional network."]}, "run_times": {"this_property": ["HSE06 single point with band energies (16 atoms, 24 k-points, bands at 4 k-points): 15 s on 16 vCPUs (AMD EPYC).", "r²SCAN single point (16 atoms, 24 k-points): 9 s on 4 vCPUs (AMD EPYC).", "r²SCAN single point (16 atoms, 180 k-points): 9 s on 16 vCPUs (AMD EPYC).", "r²SCAN single point with band energies (16 atoms, 24 k-points, bands at 83 k-points): 11 s on 16 vCPUs (AMD EPYC).", "r²SCAN single point with band energies, 2 runs (16 atoms, 24 k-points): 18 s (bands at 24 k-points) and 53 s (bands at 10 k-points) on 4 vCPUs.", "r²SCAN+SOC single point with band energies (16 atoms, 24 k-points, with a search for the band edges over many further k-points): 24 s on 16 vCPUs (AMD EPYC).", "Together these used 21 vCPU-minutes.", "Of these, the runs added for a study of the band edges with spin–orbit coupling (methods run: r²SCAN, r²SCAN+SOC) used 17 vCPU-minutes.", "A calculation may also rest on runs that weren't added for it."]}}